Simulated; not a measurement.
{"formula": "Nb3Cr8Al", "space_group": "P3m1", "property": "plasma frequency and Fermi velocity", "method": {"name": "r²SCAN", "program": "The DFT code and BoltzTraP2 26.3.1", "known_error": "In our tests on 28 metals, its plasma frequencies missed the measured ones by 13% in the median and were mostly too high, most of all in the magnets Fe and FeSn, at 1.7 and 2.6 times the measured."}, "notes": ["BoltzTraP2 interpolated the bands from 173 irreducible k-points. The sums over the Fermi surface are at 300 K, without spin–orbit coupling. The plasma frequency is Drude's, unscreened. All electrons are taken to have one mean free path λ, which isn't calculated. Correlations that make electrons heavier are left out.", "These are the figures of the magnetic order that is given, and can change much with that order.", "The remaining notes are on the crystal's structure and ground state.", "r²SCAN puts the magnetic metals Cr, Fe and Co too low in energy beside many of their compounds, so one that has been made can seem unstable, most of all where that element is among its competing phases."], "caution": "The crystal's structure or ground state is in some doubt; see the notes after the results.", "values": {"plasma_frequency_eV": 2.76, "rms_fermi_velocity_1e5_m_per_s": 2.64, "resistivity_times_mean_free_path_1e-16_ohm_m2": 18.8, "lowest_plasma_frequency_eV": 2.22, "highest_plasma_frequency_eV": 2.99, "resistivity_times_mean_free_path_along_best_axis_1e-16_ohm_m2": 17.4, "resistivity_times_mean_free_path_along_worst_axis_1e-16_ohm_m2": 22.4, "spin_polarisation_of_current_percent": -2}, "structure": {"cell": {"a": 4.846, "c": 7.955}, "sites": [["Nb", "1a", 0, 0, 0], ["Nb", "1a", 0, 0, 0.3828], ["Nb", "1b", "1/3", "2/3", 0.507], ["Cr", "1c", "2/3", "1/3", 0.4439], ["Cr", "1c", "2/3", "1/3", 0.9449], ["Cr", "3d", 0.4961, 0.5039, 0.1911], ["Cr", "3d", 0.8352, 0.1648, 0.6952], ["Al", "1b", "1/3", "2/3", 0.8792]], "relaxed_in": "r²SCAN", "starting_structure": "a calculated one from the Materials Project"}, "ground_state": {"method": "r²SCAN", "program": "dft", "energy_above_hull_meV_per_atom": 218, "magnetic_order": "ferromagnetic", "kind_of_order_is_decided_in_this_method": false}, "notes_on_the_results": {"notes": ["The plasma frequency is 2.99 eV in the ab plane and 2.22 along c, with a root mean square of 2.76.", "The resistivity times λ is 17.4 × 10⁻¹⁶ Ω m² in the ab plane and 22.4 along c, with a harmonic mean of 18.8.", "The mean plasma frequency is 1.93 eV for the majority spin and 1.97 eV for the minority spin, which add in squares. In these sums the two spins have 0.27 and 0.30 states per eV and atom, with root-mean-square velocities of 2.68 and 2.60 × 10⁵ m/s. With one relaxation time, the current's spin polarisation is 2%, in favour of the minority spin.", "The remaining notes are on the crystal's structure and ground state.", "Another structure of this formula, one from the Materials Project in space group R3m, lies 23 meV per atom below the crystal.", "The magnetic order is undecided, since the lowest states are too close to rank with confidence. DFT often gives a metal weak moments that the real one lacks, so this one's may not be real."]}, "run_times": {"this_property": ["r²SCAN single point with band energies, 3 runs (12 atoms, 700 k-points, spin-polarised): from 51 s (bands at 69 k-points) to 2.3 min (bands at 320 k-points) on 16 vCPUs (Intel Xeon), summing to 4.6 min.", "BoltzTraP2, band interpolation and Boltzmann transport, 2 runs (12 atoms): 7 s (21 bands, 69 irreducible k-points) and 8 s (20 bands, 173 irreducible k-points) on 4 vCPUs (AMD EPYC).", "Together these used 75 vCPU-minutes."]}}